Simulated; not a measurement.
{"formula": "ScMg3Pt3", "space_group": "Cmmm", "property": "electric field gradients and quadrupole couplings", "method": {"name": "r²SCAN", "program": "dft", "known_error": "These runs use's own PAW data, which differ from the ground state's."}, "notes": ["The gradients are for atoms at rest. Vzz is the tensor's principal value of largest size. A coupling is the size of eQVzz/h, for the isotope's tabulated quadrupole moment Q (Stone, IAEA, INDC(NDS)-0833, 2021). A site's number counts its element's sites in the structure's order.", "Spin–orbit coupling is left out, which can move the gradients at and beside Pt. In our tests it moved some heavy elements' by next to nothing, and Bi's in Bi₂Se₃ by over half."], "caution": "Some of these results are doubtful; see the notes after them.", "structure": {"cell": {"a": 9.239, "b": 9.284, "c": 5.936}, "sites": [["Sc", "4g", 0.2419, 0, 0], ["Mg", "4h", 0.2572, 0, 0.5], ["Mg", "4i", 0, 0.2472, 0], ["Mg", "4j", 0, 0.2527, 0.5], ["Pt", "4k", 0, 0, 0.2571], ["Pt", "8m", 0.25, 0.25, 0.254]], "relaxed_in": "r²SCAN", "starting_structure": "a calculated one from the Alexandria database"}, "values": {"sites": {"Sc": {"Vzz_1e21_V_per_m2": -4.48, "asymmetry": 0.63, "isotope": "45Sc", "quadrupole_coupling_size_MHz": 23.8, "highest_NQR_line_MHz": 4.89}, "Mg1": {"Vzz_1e21_V_per_m2": -1.92, "asymmetry": 0.6, "isotope": "25Mg", "quadrupole_coupling_size_MHz": 9.26, "highest_NQR_line_MHz": 2.62}, "Mg2": {"Vzz_1e21_V_per_m2": -1.64, "asymmetry": 0.65, "isotope": "25Mg", "quadrupole_coupling_size_MHz": 7.89, "highest_NQR_line_MHz": 2.21}, "Mg3": {"Vzz_1e21_V_per_m2": -1.73, "asymmetry": 0.78, "isotope": "25Mg", "quadrupole_coupling_size_MHz": 8.31, "highest_NQR_line_MHz": 2.28}, "Pt1": {"Vzz_1e21_V_per_m2": 14.7, "asymmetry": 0.71, "Vzz_axis": "along a"}, "Pt2": {"Vzz_1e21_V_per_m2": -16.9, "asymmetry": 0.91, "Vzz_axis": "along c (towards a neighbouring Pt)"}}}, "ground_state": {"method": "r²SCAN", "program": "dft", "energy_above_hull_meV_per_atom": 93, "magnetic_order": "none"}, "notes_on_the_results": {"notes": ["By Löwdin's projections in the DFT code, Pt1's d orbitals hold 9.29 electrons, and dxy + dx²−y² − (dxz + dyz)/2 − dz² is +0.05, with z along the axis of Vzz; Pt2's d orbitals hold 9.30 electrons, and dxy + dx²−y² − (dxz + dyz)/2 − dz² is +0.08, with z along the axis of Vzz. These counts move charge from anions to cations, so they compare only between sites with like neighbours, and to about 0.03 electron. A positive imbalance makes Vzz more positive, but uneven p orbitals, which aren't counted, often outweigh it.", "The gradient at Pt1 and Pt2 is what is left of large parts that cancel.", "At Sc, Mg1, Mg2 and Mg3, a coarser mesh of k-points may change the gradient by up to a quarter, or by 0.04 × 10²¹ V/m² where it is small.", "We haven't compared a gradient at Pt1 and Pt2 with measurement, so the known error doesn't cover it.", "Where the asymmetry is near 1, Vzz's sign and axis say little."]}, "run_times": {"this_property": ["r²SCAN single point with electric field gradients (14 atoms, 700 k-points): 71 s on 4 vCPUs (Intel Xeon).", "r²SCAN single point with electric field gradients on a coarser k-mesh as a check (14 atoms, 360 k-points): 51 s on 4 vCPUs (Intel Xeon).", "r²SCAN single point (14 atoms, 360 k-points): 29 s on 16 vCPUs (Intel Xeon).", "Together these used 16 vCPU-minutes."]}}